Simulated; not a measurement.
{"formula": "Mg2Pd5As", "space_group": "Pbam", "property": "relaxed structure and formation energy", "method": {"name": "r²SCAN", "program": "dft", "known_error": "On alloys and other crystals with few anions or none in our tests, it missed measured formation enthalpies by 0.05 eV per atom and volumes by 1.5% on average. Its competing phases and elements may have used any of our builds. Put on one zero, their energies agreed within 0.13 meV per atom in nine of ten, but about one magnetic run in fifty ended in another state."}, "notes": ["A learned potential took the relaxation's first steps, and DFT finished it. No distortion of lower symmetry was looked for, except any that an order of spins or orbitals brings, so the crystal may be unstable against one.", "The hull is built from a list of measured and predicted phases of these elements, in the same method. Most of those were relaxed by a learned potential and then loosely by DFT, which in a few left the potential's cell as it was.", "In our tests the cohesive energies of 22 transition metals missed by 0.4 eV per atom on average, and a compound carries its elements' errors in proportion.", "The states at the Fermi level are averaged over about 0.1 eV.", "A label such as Pd1 counts that element's sites, in the structure's order.", "The formation energy is relative to hcp Mg, fcc Pd (ferromagnetic in r²SCAN, unlike the real metal; the moments lower that metal by about 10 meV per Pd atom) and black As (not its usual form).", "Our list of phases has no other structure of this formula, so none was compared."], "values": {"formation_energy_eV_per_atom": -0.615, "energy_above_hull_meV_per_atom": 0, "cohesive_energy_eV_per_atom": 3.96, "band_gap_eV": 0.0, "states_at_fermi_level_per_eV_per_atom": 0.38, "unenhanced_sommerfeld_coefficient_mJ_per_K2_per_mol_of_atoms": 0.9, "density_g_per_cm3": 8.99, "volume_Å3_per_atom": 15.14, "magnetic_order": "none", "dimensions_of_bonding": 3, "is_polar": false, "nearest_neighbours_Å": {"Pd–As": 2.56, "Mg–Pd": 2.68}, "neighbours": {"Mg": "10 Pd at 2.68 to 2.88 Å and 2 As at 3.15 Å", "Pd1": "4 Mg at 2.74 Å, 2 As at 2.75 Å and 6 Pd (2 at 2.82 and 4 at 2.91 Å)", "Pd2": "2 As at 2.56 Å, 4 Mg at 2.68 to 2.88 Å and 7 Pd at 2.89 to 3.03 Å", "Pd3": "1 As at 2.57 Å, 4 Mg (2 at 2.70 and 2 at 2.76 Å) and 7 Pd at 2.76 to 2.97 Å", "As": "8 Pd (4 at 2.56, 2 at 2.57 and 2 at 2.75 Å) and 4 Mg at 3.15 Å"}, "shortest_distances_of_other_pairs_Å": {"Mg–Mg": 3.56}, "lowest_mixture_of_other_formulas": [{"formula": "MgPd5As", "space_group": "P4/mmm", "share_of_atoms": 0.716, "formation_energy_eV_per_atom": -0.526, "structure_is_by_analogy": true}, {"formula": "MgPd", "space_group": "Pm-3m", "share_of_atoms": 0.227, "formation_energy_eV_per_atom": -0.717, "structure_is_from": "the Materials Project"}, {"formula": "Mg3As2", "space_group": "Ia-3", "share_of_atoms": 0.057, "formation_energy_eV_per_atom": -0.794, "structure_is_from": "the Materials Project"}], "energy_above_that_mixture_meV_per_atom": -31}, "structure": {"cell": {"a": 5.495, "b": 10.674, "c": 4.129}, "sites": [["Mg", "4g", 0.1683, 0.1441, 0], ["Pd", "2b", 0, 0, 0.5], ["Pd", "4g", 0.1871, 0.3958, 0], ["Pd", "4h", 0.0731, 0.7382, 0.5], ["As", "2d", 0, 0.5, 0.5]], "relaxed_in": "r²SCAN", "before_relaxation": {"source": "a calculated one from the Alexandria database", "space_group": "Pbam", "cell": {"a": 5.553, "b": 10.764, "c": 4.165}, "sites": [["Mg", "4g", 0.165, 0.1445, 0], ["Pd", "2b", 0, 0, 0.5], ["Pd", "4g", 0.1848, 0.3966, 0], ["Pd", "4h", 0.0778, 0.7375, 0.5], ["As", "2d", 0, 0.5, 0.5]]}}, "notes_on_the_results": {"notes": ["The relaxed crystal is itself among the listed phases, one from Alexandria.", "No lower state came from starting with parallel spins."]}, "run_times": {"relaxation_and_ground_state": ["The learned potential PET-MAD, first guess at the structure, which DFT may not use (16 atoms): 9 s on 4 vCPUs (Intel Xeon).", "r²SCAN single point, 2 runs (16 atoms): 23 s (140 k-points, light settings) and 38 s (48 k-points, spin-polarised) on 4 vCPUs (Intel Xeon).", "r²SCAN single point, 3 runs (16 atoms): from 10 s (378 k-points) to 15 s (140 k-points, spin-polarised, light settings) on 16 vCPUs, summing to 36 s.", "r²SCAN relaxation (16 atoms, 168 k-points, 5 steps): 22 s on 16 vCPUs (Intel Xeon).", "r²SCAN single point with band energies (16 atoms, 180 k-points, bands at 183 k-points): 55 s on 16 vCPUs (Intel Xeon).", "Together these used 35 vCPU-minutes."]}}